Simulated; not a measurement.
{"formula": "BaNiIrO6", "space_group": "P312", "property": "a calculation that gave no result", "of": {"calculation": "the phonons' Boltzmann equation", "settings": {"functional": "r2SCAN+U", "temperature": 300, "grain": 100}}, "method": {"name": "the phonons' Boltzmann equation, for the crystal as relaxed in r²SCAN+U (U = 2.4 eV on Ni)", "program": "dft"}, "notes": ["The remaining notes are on the crystal's structure and ground state.", "The magnetic orders were compared without spin–orbit coupling, which is strong on Ir, and can change which is lowest.", "r²SCAN+U can choose the wrong magnetic order, or give one to a crystal that really has none."], "caution": "The crystal's structure or ground state is in some doubt; see the notes after the results.", "structure": {"cell": {"a": 5.035, "c": 5.815}, "sites": [["Ba", "1a", 0, 0, 0], ["Ni", "1d", "1/3", "2/3", 0.5], ["Ir", "1f", "2/3", "1/3", 0.5], ["O", "6l", 0.3713, -0.0082, 0.6799]], "relaxed_in": "r²SCAN+U (U = 2.4 eV on Ni)", "starting_structure": "a calculated one from the Alexandria database"}, "ground_state": {"method": "r²SCAN+U", "program": "dft", "energy_above_hull_meV_per_atom": 64, "magnetic_order": "antiferromagnetic"}, "notes_on_the_results": {"notes": ["The conductivity isn't settled, since in 2 of the first 2 pairs of displaced supercells the electrons settled with other magnetic moments than the crystal's at rest.", "The remaining notes are on the crystal's structure and ground state.", "In its magnetic order, a distortion shifts atoms by up to 0.01 Å, which is averaged out in the structure that is given.", "The crystal has moments on Ir, which has no U, and in our tests on such compounds the gap in r²SCAN+U was typically a third of HSE06's."]}, "run_times": {"this_calculation": ["Drawing of randomly displaced supercells: 3 s on 4 vCPUs (AMD EPYC).", "r²SCAN+U single point, 4 runs (4 k-points, spin-polarised): from 47 s (108 atoms) to 4.8 min (180 atoms) on 16 vCPUs (AMD EPYC), summing to 11 min.", "Together these used 2.9 vCPU-hours."]}}